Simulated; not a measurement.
{"material": "Sr₀.₅Ca₀.₅SnO₃/La₀.₅Y₀.₅Ga₀.₅Sc₀.₅O₃ on La₀.₅Y₀.₅Ga₀.₅Sc₀.₅O₃(001)", "family": "junctions of perovskite oxides", "design": {"substrate": "La0.5Y0.5Ga0.5Sc0.5O3", "face": "001", "first": "Sr0.5Ca0.5SnO3", "second": "La0.5Y0.5Ga0.5Sc0.5O3"}, "junction": "Sr₀.₅Ca₀.₅SnO₃/La₀.₅Y₀.₅Ga₀.₅Sc₀.₅O₃ on La₀.₅Y₀.₅Ga₀.₅Sc₀.₅O₃(001)", "structure": "perovskite", "substrate": "La₀.₅Y₀.₅Ga₀.₅Sc₀.₅O₃", "face": "(001)", "method": {"program": "dft", "version": "0.2.0 for most permittivities and relaxations of superlattices", "settings": "PAW at 520 eV. Each layer is relaxed in r²SCAN as a strained bulk crystal. Its band edges are those of a dielectric-dependent hybrid, which is PBE0 with its share of exact exchange set once to the inverse of the layer's electronic permittivity in r²SCAN. r²SCAN adds the shifts from a finer k-mesh and from spin–orbit coupling. The potentials at the atoms of an r²SCAN superlattice line up the two layers, whose middles are held while the interfaces relax, and the barriers are the mean of its two interfaces'."}, "check_against_measurements": {"summary": "The barrier for holes was compared with five measured junctions (Schafranek et al., 2011; Treske et al., 2015; Baniecki et al., 2017; Kim et al., 2019; Hoffmann et al., 2026), which are too few for a verdict. Two of the five are photoemission values that their authors think 0.3 and 0.4 eV too small, and two more junctions were left out since laboratories disagree. Its mean error was 0.58 eV in a value, more than the measured values' mean size of 0.34 eV, and 0.43 eV in a change between two junctions, which beats predicting no change (0.73 eV) only through one of the five. Two barriers calculated as 1.1 eV were measured as 0.16 and 0.30 eV, and one calculated as −0.54 eV as 0.15 eV. HSE06, which hadn't been chosen beforehand, did better on the same five, with 0.37 eV in a value and 0.16 eV in a change. The barrier for electrons did worse than predicting no change, with a mean error of 1.2 eV on six junctions, whose values were derived from valence offsets and gaps, or from tunnelling fits that their authors call underestimates (Kim et al., 2017 and 2019; Cho et al., 2021). Alloys and the gaps are unchecked.", "properties": {"barrier for holes": {"bar": "missed, with too few cases, an error in a change of 0.43 eV, against a bar of 0.35 and 0.73 for predicting no change, and an error in a value of 0.58 eV, against a bar of 0.17", "least_change_taken_as_resolved": "0.75 eV"}}, "failed": {"barrier for electrons": "an error in a change of 0.83 eV, against a bar of 0.13 and 0.27 for predicting no change"}}, "warnings": "An alloy is one small ordered cell, the interfaces are undoped, and the atoms don't vibrate. Whether a layer could be grown, or would relax its strain, separate or take another structure, is untested. Each bulk layer keeps a centre of inversion, so a ferroelectric is calculated unpolarised. The superlattice's free planes can polarise. In five junctions with a titanate, barring their moves in the plane changed the r²SCAN line-up by up to 0.05 eV. Relaxed in the DFT code's r²SCAN, eleven alloys' lattice constants lay from 0.1% below to 0.8% above the interpolated ones, so an alloy's strains can be out by that much. Two B cations in equal amounts are in rock-salt order, whose gap may be far from a random alloy's. The layers share an AO plane at one interface and a BO₂ plane at the other, and the barriers are the mean of the two. Those planes leave no charge even where the cations' valences differ, so any electron gas is left out.", "definitions": "The barrier for electrons is the second layer's conduction edge less the first's, and that for holes is the first's valence edge less the second's. Of the four methods, the last is the result, and the only one that the check against measurements speaks of. The substrate only sets the lattice in the plane. Strain is positive under tension, against a lattice that in an alloy is interpolated linearly between calculated ones.", "barriers_from_the_first_layer_into_the_second_eV": {"r²SCAN": {"electrons": 2.122, "holes": -0.407}, "HSE06": {"electrons": 2.556, "holes": -0.485}, "dielectric-dependent hybrid": {"electrons": 2.464, "holes": -0.692}, "that hybrid with spin–orbit coupling": {"electrons": 2.466, "holes": -0.697}}, "calculated_alignment": "staggered (type II)", "layers": [{"material": "Sr₀.₅Ca₀.₅SnO₃", "is_an_ordered_model_of_an_alloy": true, "strains_along_the_cell_vectors_in_the_plane_percent": [-1.96, -1.96], "principal_strains_in_the_plane_percent": [-1.96, -1.96], "strain_along_the_growth_percent": 1.87, "mean_bonds_A": {"Sn–O": 2.049}, "mean_B_O_B_angles_degrees": {"in the plane": 150.1, "across the plane": 155.0}, "electronic_permittivity_r2scan": 3.91, "share_of_exact_exchange": 0.256, "orbitals_of_the_edges_r2scan": {"valence": {"O 2p": 0.991}, "conduction": {"O 2s": 0.251, "O 2p": 0.203, "Sn 5s": 0.418, "Sr 5s": 0.06, "Ca 4s": 0.059}}, "gap_eV": {"r²SCAN": 3.201, "HSE06": 4.15, "dielectric-dependent hybrid": 4.94, "that hybrid with spin–orbit coupling": 4.944}, "structure_before_relaxing_A": {"symbols": ["O", "O", "O", "O", "O", "O", "O", "O", "O", "O", "O", "O", "Sn", "Sn", "Sn", "Sn", "Sr", "Ca", "Sr", "Ca"], "cell": [[5.547, 0.0, 0.0], [0.0, 5.547, 0.0], [0.0, 0.0, 8.096683]], "positions": [[1.248075, 1.525425, -0.202433], [4.021575, 1.248075, 0.202433], [1.525425, 4.298925, -0.202433], [4.298925, 4.021575, 0.202433], [0.277328, 0.0, 2.024171], [2.496172, 2.7735, 2.024171], [1.248075, 1.525425, 4.250774], [4.021575, 1.248075, 3.845909], [1.525425, 4.298925, 4.250774], [4.298925, 4.021575, 3.845909], [-0.277328, 0.0, 6.072512], [3.050828, 2.7735, 6.072512], [0.0, 0.0, 0.0], [2.7735, 2.7735, 0.0], [0.0, 0.0, 4.048342], [2.7735, 2.7735, 4.048342], [2.7735, 0.0, 2.024171], [0.0, 2.7735, 2.024171], [2.7735, 0.0, 6.072512], [0.0, 2.7735, 6.072512]]}, "structure_after_relaxing_A": {"symbols": ["O", "O", "O", "O", "O", "O", "O", "O", "O", "O", "O", "O", "Sn", "Sn", "Sn", "Sn", "Sr", "Ca", "Sr", "Ca"], "cell": [[5.547, 0.0, 0.0], [0.0, 5.547, 0.0], [0.0, 0.0, 8.150535]], "positions": [[1.092283, 1.678549, 7.744426], [3.879681, 1.111347, 0.250686], [1.667319, 4.435653, 7.899849], [4.454717, 3.868451, 0.406109], [0.360798, 0.229737, 2.037634], [2.29769, 2.779677, 2.037634], [1.092283, 1.678549, 4.481377], [3.879681, 1.111347, 3.824582], [1.667319, 4.435653, 4.325954], [4.454717, 3.868451, 3.669158], [5.186202, -0.229737, 6.112902], [3.24931, 2.767323, 6.112902], [-0.0, -0.0, 0.0], [2.7735, 2.7735, 0.0], [-0.0, -0.0, 4.075268], [2.7735, 2.7735, 4.075268], [2.814585, -0.194906, 2.037634], [-0.026029, 2.565318, 2.037634], [2.732415, 0.194906, 6.112902], [0.026029, 2.981682, 6.112902]]}}, {"material": "La₀.₅Y₀.₅Ga₀.₅Sc₀.₅O₃", "is_an_ordered_model_of_an_alloy": true, "strains_along_the_cell_vectors_in_the_plane_percent": [0.0, 0.0], "principal_strains_in_the_plane_percent": [-0.0, -0.0], "strain_along_the_growth_percent": 0.3, "mean_bonds_A": {"Ga–O": 1.997, "Sc–O": 2.089}, "mean_B_O_B_angles_degrees": {"in the plane": 148.6, "across the plane": 146.9}, "electronic_permittivity_r2scan": 4.46, "share_of_exact_exchange": 0.224, "orbitals_of_the_edges_r2scan": {"valence": {"O 2p": 0.955, "Ga 3d": 0.007, "La 5p": 0.017, "La 5d": 0.008}, "conduction": {"O 2s": 0.02, "O 2p": 0.05, "Ga 4p": 0.017, "Sc 3d": 0.427, "La 5d": 0.135, "La 4f": 0.228, "Y 4d": 0.121}}, "gap_eV": {"r²SCAN": 4.916, "HSE06": 6.221, "dielectric-dependent hybrid": 6.712, "that hybrid with spin–orbit coupling": 6.713}, "structure_before_relaxing_A": {"symbols": ["O", "O", "O", "O", "O", "O", "O", "O", "O", "O", "O", "O", "Ga", "Sc", "Sc", "Ga", "La", "Y", "La", "Y"], "cell": [[5.547, 0.0, 0.0], [0.0, 5.547, 0.0], [0.0, 0.0, 7.845]], "positions": [[1.248075, 1.525425, -0.196116], [4.021575, 1.248075, 0.196116], [1.525425, 4.298925, -0.196116], [4.298925, 4.021575, 0.196116], [0.277363, 0.0, 1.96125], [2.496137, 2.7735, 1.96125], [1.248075, 1.525425, 4.118616], [4.021575, 1.248075, 3.726384], [1.525425, 4.298925, 4.118616], [4.298925, 4.021575, 3.726384], [-0.277363, 0.0, 5.88375], [3.050863, 2.7735, 5.88375], [0.0, 0.0, 0.0], [2.7735, 2.7735, 0.0], [0.0, 0.0, 3.9225], [2.7735, 2.7735, 3.9225], [2.7735, 0.0, 1.96125], [0.0, 2.7735, 1.96125], [2.7735, 0.0, 5.88375], [0.0, 2.7735, 5.88375]]}, "structure_after_relaxing_A": {"symbols": ["O", "O", "O", "O", "O", "O", "O", "O", "O", "O", "O", "O", "Ga", "Sc", "Sc", "Ga", "La", "Y", "La", "Y"], "cell": [[5.547, 0.0, 0.0], [0.0, 5.547, 0.0], [0.061827, -0.017813, 7.868351]], "positions": [[1.123826, 1.632854, 7.427366], [3.966035, 1.12027, 0.371211], [1.642792, 4.408917, 7.49714], [4.485001, 3.896333, 0.440985], [0.491138, 0.245309, 1.91876], [2.162975, 2.857096, 2.013382], [1.191654, 1.678155, 4.403371], [3.920109, 1.181929, 3.552639], [1.688718, 4.347258, 4.315712], [4.417173, 3.851031, 3.464981], [5.117689, -0.263122, 5.949591], [3.445852, 2.672091, 5.854969], [0.0, 0.0, -0.0], [2.7735, 2.7735, 0.0], [0.030913, -0.008907, 3.934176], [2.804413, 2.764593, 3.934176], [2.836628, -0.240701, 1.97641], [-0.065903, 2.489983, 1.942123], [2.772199, 0.222888, 5.891941], [0.12773, 3.039204, 5.926228]]}}], "superlattice": {"thicknesses_A": {"La₀.₅Y₀.₅Ga₀.₅Sc₀.₅O₃": 21.6, "Sr₀.₅Ca₀.₅SnO₃": 26.5}, "atoms_held": [1, 3, 6, 8, 11, 14, 17, 20, 23, 26, 29, 31, 34, 36, 39, 42, 45, 48, 51, 53, 56, 59, 63, 66, 70, 73, 76, 79, 82, 85, 89, 92, 95, 98, 102, 105, 108, 111, 115, 118], "structure_before_relaxing_A": {"symbols": ["O", "O", "O", "O", "O", "O", "O", "O", "O", "O", "O", "O", "O", "O", "O", "O", "O", "O", "O", "O", "O", "O", "O", "O", "O", "O", "O", "O", "O", "O", "O", "O", "O", "Ga", "Ga", "Ga", "Sc", "Sc", "Sc", "Sc", "Sc", "Ga", "Ga", "Ga", "La", "La", "La", "Y", "Y", "Y", "La", "La", "Y", "Y", "Y", "O", "O", "O", "O", "O", "O", "O", "O", "O", "O", "O", "O", "O", "O", "O", "O", "O", "O", "O", "O", "O", "O", "O", "O", "O", "O", "O", "O", "O", "O", "O", "O", "O", "O", "O", "O", "O", "O", "O", "Sn", "Sn", "Sn", "Sn", "Sn", "Sn", "Sn", "Sn", "Sn", "Sn", "Sn", "Sn", "Sn", "Sr", "Sr", "Sr", "Ca", "Ca", "Ca", "Sr", "Sr", "Sr", "Sr", "Ca", "Ca", "Ca"], "cell": [[5.547, 0.0, 0.0], [0.0, 5.547, 0.0], [0.170024, -0.048986, 48.127204]], "positions": [[1.232023, 1.601681, 47.686219], [1.123826, 1.632854, 7.427366], [1.185653, 1.615041, 15.295717], [4.027862, 1.102457, 8.239562], [4.089689, 1.084644, 16.107913], [1.750989, 4.377744, 47.755993], [1.642792, 4.408917, 7.49714], [1.704619, 4.391104, 15.365491], [4.546828, 3.87852, 8.309336], [4.608655, 3.860707, 16.177687], [0.491138, 0.245309, 1.91876], [0.552965, 0.227496, 9.787111], [0.614792, 0.209683, 17.655462], [2.162975, 2.857096, 2.013382], [2.224802, 2.839283, 9.881733], [2.286629, 2.82147, 17.750084], [1.191654, 1.678155, 4.403371], [1.253481, 1.660342, 12.271722], [1.315308, 1.642529, 20.140073], [3.920109, 1.181929, 3.552639], [3.981936, 1.164116, 11.42099], [4.043763, 1.146303, 19.289341], [1.688718, 4.347258, 4.315712], [1.750545, 4.329445, 12.184063], [1.812372, 4.311632, 20.052414], [4.417173, 3.851031, 3.464981], [4.479, 3.833218, 11.333332], [4.540827, 3.815405, 19.201683], [5.117689, 5.283878, 5.949591], [5.179516, 5.266065, 13.817942], [3.445852, 2.672091, 5.854969], [3.507679, 2.654278, 13.72332], [3.569506, 2.636465, 21.591671], [0.0, 0.0, -0.0], [0.061827, 5.529187, 7.868351], [0.123654, 5.511374, 15.736702], [2.835327, 2.755687, 7.868351], [2.897154, 2.737874, 15.736702], [0.030913, 5.538093, 3.934176], [0.09274, 5.52028, 11.802527], [0.154567, 5.502467, 19.670878], [2.804413, 2.764593, 3.934176], [2.86624, 2.74678, 11.802527], [2.928067, 2.728967, 19.670878], [2.836628, 5.306299, 1.97641], [2.898455, 5.288486, 9.844761], [2.960282, 5.270673, 17.713112], [5.481097, 2.489983, 1.942123], [5.542924, 2.47217, 9.810474], [5.604751, 2.454357, 17.678825], [2.772199, 0.222888, 5.891941], [2.834026, 0.205075, 13.760292], [0.12773, 3.039204, 5.926228], [0.189557, 3.021391, 13.794579], [0.251384, 3.003578, 21.66293], [1.262307, 1.629563, 23.26949], [1.262307, 1.629563, 31.420025], [1.262307, 1.629563, 39.57056], [4.049705, 1.062361, 23.926285], [4.049705, 1.062361, 32.07682], [4.049705, 1.062361, 40.227355], [3.879681, 1.111347, 0.250686], [1.837343, 4.386667, 23.424913], [1.837343, 4.386667, 31.575448], [1.837343, 4.386667, 39.725983], [4.624741, 3.819465, 24.081708], [4.624741, 3.819465, 32.232243], [4.624741, 3.819465, 40.382778], [4.454717, 3.868451, 0.406109], [0.530822, 0.180751, 25.713233], [0.530822, 0.180751, 33.863768], [0.530822, 0.180751, 42.014303], [2.467714, 2.730691, 25.713233], [2.467714, 2.730691, 33.863768], [2.467714, 2.730691, 42.014303], [1.262307, 1.629563, 28.156976], [1.262307, 1.629563, 36.307511], [1.262307, 1.629563, 44.458046], [4.049705, 1.062361, 27.500181], [4.049705, 1.062361, 35.650716], [4.049705, 1.062361, 43.801251], [1.837343, 4.386667, 28.001553], [1.837343, 4.386667, 36.152088], [1.837343, 4.386667, 44.302623], [4.624741, 3.819465, 27.344757], [4.624741, 3.819465, 35.495292], [4.624741, 3.819465, 43.645827], [5.356226, 5.268277, 21.637966], [5.356226, 5.268277, 29.788501], [5.356226, 5.268277, 37.939036], [5.356226, 5.268277, 46.089571], [3.419334, 2.718337, 29.788501], [3.419334, 2.718337, 37.939036], [3.419334, 2.718337, 46.089571], [0.170024, 5.498014, 23.675599], [0.170024, 5.498014, 31.826134], [0.170024, 5.498014, 39.976669], [2.943524, 2.724514, 23.675599], [2.943524, 2.724514, 31.826134], [2.943524, 2.724514, 39.976669], [2.7735, 2.7735, -0.0], [0.170024, 5.498014, 27.750867], [0.170024, 5.498014, 35.901402], [0.170024, 5.498014, 44.051937], [2.943524, 2.724514, 27.750867], [2.943524, 2.724514, 35.901402], [2.943524, 2.724514, 44.051937], [2.984609, 5.303108, 25.713233], [2.984609, 5.303108, 33.863768], [2.984609, 5.303108, 42.014303], [0.143995, 2.516332, 25.713233], [0.143995, 2.516332, 33.863768], [5.690995, 2.516332, 42.014303], [2.902439, 0.14592, 21.637966], [2.902439, 0.14592, 29.788501], [2.902439, 0.14592, 37.939036], [2.902439, 0.14592, 46.089571], [0.196053, 2.932696, 29.788501], [0.196053, 2.932696, 37.939036], [0.196053, 2.932696, 46.089571]]}, "structure_after_relaxing_A": {"symbols": ["O", "O", "O", "O", "O", "O", "O", "O", "O", "O", "O", "O", "O", "O", "O", "O", "O", "O", "O", "O", "O", "O", "O", "O", "O", "O", "O", "O", "O", "O", "O", "O", "O", "Ga", "Ga", "Ga", "Sc", "Sc", "Sc", "Sc", "Sc", "Ga", "Ga", "Ga", "La", "La", "La", "Y", "Y", "Y", "La", "La", "Y", "Y", "Y", "O", "O", "O", "O", "O", "O", "O", "O", "O", "O", "O", "O", "O", "O", "O", "O", "O", "O", "O", "O", "O", "O", "O", "O", "O", "O", "O", "O", "O", "O", "O", "O", "O", "O", "O", "O", "O", "O", "O", "Sn", "Sn", "Sn", "Sn", "Sn", "Sn", "Sn", "Sn", "Sn", "Sn", "Sn", "Sn", "Sn", "Sr", "Sr", "Sr", "Ca", "Ca", "Ca", "Sr", "Sr", "Sr", "Sr", "Ca", "Ca", "Ca"], "cell": [[5.547, 0.0, 0.0], [0.0, 5.547, 0.0], [0.170024, -0.048986, 48.127204]], "positions": [[1.229824, 1.635321, 47.767176], [1.123826, 1.632854, 7.427366], [1.182881, 1.615294, 15.292553], [4.027862, 1.102457, 8.239562], [4.083441, 1.07796, 16.10895], [1.805183, 4.416218, 47.87311], [1.642792, 4.408917, 7.49714], [1.703584, 4.392942, 15.362835], [4.546828, 3.87852, 8.309336], [4.608944, 3.861497, 16.194441], [0.442444, 0.235608, 1.901624], [0.552965, 0.227496, 9.787111], [0.608165, 0.207164, 17.654658], [2.181903, 2.825423, 1.979182], [2.224802, 2.839283, 9.881733], [2.299214, 2.81712, 17.734153], [1.200436, 1.680401, 4.383821], [1.253481, 1.660342, 12.271722], [1.294062, 1.653196, 20.074683], [3.919183, 1.184706, 3.553626], [3.981936, 1.164116, 11.42099], [4.054919, 1.176733, 19.299587], [1.698916, 4.347226, 4.280797], [1.750545, 4.329445, 12.184063], [1.766507, 4.269467, 20.01025], [4.415018, 3.847938, 3.448561], [4.479, 3.833218, 11.333332], [4.538718, 3.806475, 19.264349], [5.122474, 5.280306, 5.940638], [5.179516, 5.266065, 13.817942], [3.447641, 2.675095, 5.85328], [3.507679, 2.654278, 13.72332], [3.55809, 2.676936, 21.671711], [0.031621, 0.009626, -0.077917], [0.061827, 5.529187, 7.868351], [0.121393, 5.512255, 15.738404], [2.835327, 2.755687, 7.868351], [2.899042, 2.739591, 15.738518], [0.02393, 5.535207, 3.915299], [0.09274, 5.52028, 11.802527], [0.164161, 5.51101, 19.670764], [2.824491, 2.767643, 3.940702], [2.86624, 2.74678, 11.802527], [2.90413, 2.727215, 19.65921], [2.815657, 5.330975, 1.958503], [2.898455, 5.288486, 9.844761], [2.957001, 5.278746, 17.73177], [5.473648, 2.48251, 1.904897], [5.542924, 2.47217, 9.810474], [5.610003, 2.455987, 17.697457], [2.770868, 0.219092, 5.884881], [2.834026, 0.205075, 13.760292], [0.130948, 3.034974, 5.92029], [0.189557, 3.021391, 13.794579], [0.245718, 3.004152, 21.516044], [1.232896, 1.662014, 23.186209], [1.262307, 1.629563, 31.420025], [1.26201, 1.628102, 39.57125], [4.03965, 1.069152, 24.002966], [4.049705, 1.062361, 32.07682], [4.044911, 1.061821, 40.231216], [3.986203, 1.192147, 0.364464], [1.791676, 4.347876, 23.318048], [1.837343, 4.386667, 31.575448], [1.835286, 4.388024, 39.726801], [4.616006, 3.831596, 24.139499], [4.624741, 3.819465, 32.232243], [4.623362, 3.81845, 40.39064], [4.421304, 3.938065, 0.428359], [0.563502, 0.185585, 25.706745], [0.530822, 0.180751, 33.863768], [0.525001, 0.182566, 42.034972], [2.433006, 2.751299, 25.701564], [2.467714, 2.730691, 33.863768], [2.459167, 2.738828, 42.020546], [1.258641, 1.629983, 28.158215], [1.262307, 1.629563, 36.307511], [1.256237, 1.645866, 44.480039], [4.058172, 1.075164, 27.477351], [4.049705, 1.062361, 35.650716], [4.043774, 1.07328, 43.801362], [1.831932, 4.386407, 28.010763], [1.837343, 4.386667, 36.152088], [1.83131, 4.39254, 44.3331], [4.613589, 3.829866, 27.347434], [4.624741, 3.819465, 35.495292], [4.613514, 3.834142, 43.66554], [5.303933, 5.237852, 21.702487], [5.352571, 5.272458, 29.786116], [5.356226, 5.268277, 37.939036], [5.343335, 5.295468, 46.136733], [3.417546, 2.714361, 29.783022], [3.419334, 2.718337, 37.939036], [3.432855, 2.704647, 46.090528], [0.154764, 5.50901, 23.687409], [0.170024, 5.498014, 31.826134], [0.168801, 5.4994, 39.989729], [2.960381, 2.729657, 23.663561], [2.943524, 2.724514, 31.826134], [2.940549, 2.726139, 39.981369], [2.746229, 2.782368, -0.053427], [0.170184, 5.499124, 27.750338], [0.170024, 5.498014, 35.901402], [0.160614, 5.510801, 44.094532], [2.93385, 2.724236, 27.744355], [2.943524, 2.724514, 35.901402], [2.935531, 2.73038, 44.053819], [2.985657, 5.284995, 25.727019], [2.984609, 5.303108, 33.863768], [2.979779, 5.307839, 42.024874], [0.119248, 2.509192, 25.732257], [0.143995, 2.516332, 33.863768], [5.680701, 2.518792, 42.039344], [2.900958, 0.184197, 21.582325], [2.902081, 0.147295, 29.792522], [2.902439, 0.14592, 37.939036], [2.904562, 0.145623, 46.106331], [0.193014, 2.935144, 29.795804], [0.196053, 2.932696, 37.939036], [0.202783, 2.969725, 46.131609]]}}, "run_times": ["r²SCAN relaxation of a strained layer in the DFT code, 4 runs (20 atoms): 52 to 70 s each on 16 vCPUs (AMD EPYC).", "r²SCAN bands and permittivity of a strained layer in the DFT code, 2 runs (20 atoms): 74 to 76 s each on 16 vCPUs (AMD EPYC).", "r²SCAN, HSE06, dielectric-dependent hybrid and spin–orbit levels of a strained layer in the DFT code, 2 runs (20 atoms): 107 to 214 s each on 16 vCPUs (AMD EPYC, Intel Xeon).", "r²SCAN relaxation of the superlattice (120 atoms): 151 s on 16 vCPUs (AMD EPYC)."]}